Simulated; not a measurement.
{"material": "amorphous TiO₂", "defect": "Nb in place of Ti", "method": "These results are calculated by density functional theory, in the hybrid HSE06 unless a key names another functional. The film is modelled by 6 periodic cells, with no surface, which were chosen from 8 for a low energy and a wide gap. First the learned potential PET-MAD-S 1.6 quenched them from the melt at about 50 K/ps, with springs to keep hot anions from pairing. r²SCAN then aged each by keeping whichever of over 100 local disturbances lowered it, and r²SCAN+rVV10 relaxed it to zero stress. Plain r²SCAN then relaxed its atoms once more. Each site is a random Ti atom of a cell. The film only relaxes about the defect, and isn't melted or annealed with it, so an impurity that was there during growth may be bonded otherwise. Our plane-wave PAW DFT code relaxed each charge at fixed volume and spin, first in r²SCAN (500 eV) from distorted starts and from the neighbouring charges' structures, and then in HSE06 (450 eV) from the best of those, at Γ. Spin–orbit coupling and zero-point motion are left out. Charged cells have Kumagai and Oba's correction, and vertical levels that of Gake et al., both in our own code, with the film's dielectric constants from perturbation theory in r²SCAN, at Γ in one to three of its cells.", "known_error": "In our tests, mostly on vacancies, H and main-group guests in oxides and nitrides, a site's thermodynamic level in HSE06 moved by 0.05 eV in VASP at the same structures (root mean square), by 0.2 in a cell four times as large, and by 0.2 with 60% more starts, which moved a mean of six sites by 0.1. Most hardly moved, and a few by 1 eV or more. Those starts moved HSE06's vertical levels by 0.4 eV, and formation energies in both HSE06 and r²SCAN by 0.2, apart from two sites in Si₃N₄. Where we compared them, HSE06's gaps of such cells lay from about 1.5 eV under measured ones (SiO₂ and AlN) to about 1 over (Nb₂O₅), so whether a level near an edge is in a real film's gap isn't settled.", "check_against_measurements": "In HSE06, eleven vertical levels in amorphous oxides were 0.9 eV from measured absorption, photoemission and detrapping energies (root mean square), which misses our bar of 0.6, though an absorption also has the attraction that these leave out. The error in a change was 1.2 eV, against 2.1 for predicting none. HSE06's thermodynamic levels in two silicate glasses failed against redox potentials in melts: under 80% of pairs were in order, and changes were worse than predicting none. A melt compensates each charge and these cells don't, and the errors follow the defect's charge, by about 1 eV for each unit.", "definitions": "A level is the Fermi level at which two relaxed charges are equal in energy, whatever barrier lies between them. A vertical level keeps the atoms of its first charge, and has no attraction between electron and hole. Each method's edges are its own highest filled and lowest empty levels of the same cell with nothing added. They can be tail states, and they and the film's own traps can lie on the miscoordinated atoms that a fast quench leaves. U is the level at which a charge gains an electron less that at which it loses one. It is given only at sites where every carrier is on or beside the defect, and the spin on the Nb changes in both steps with no bond between anions made or broken, so its mean needn't be the difference of the mean levels. A carrier counts as spread if under about half of it lies in a sphere of 15 atoms' volume. So small a cell can't hold a shallow, hydrogen-like state. A state with no unpaired electron is spin-restricted. Each method has its own state of each charge, which is the lowest that it found, except that one with a spread carrier has to be 0.7 eV lower to count, and one with a carrier trapped elsewhere 0.5 eV. Charges that weren't tried can be lower, as the film itself can trap further carriers. A bond is any contact within 0.45 Å of the covalent radii's sum that no third atom bridges at over 80°. Formation energies have the Fermi level at the method's own valence edge, and exchange atoms with bcc Nb and ω-Ti. They leave out what the glass itself gained, where undoing the defect shows a gain. If the Nb held all the change, its formal valence would be the charge plus 4. An atom's spin or share is that in its Voronoi cell.", "charges_tried": ["+1", "0", "−1"], "site": "4 of 6", "place_angstrom": [10.54, 7.0, 5.12], "bonds_of_the_Ti_that_was_there_in_r2scan": "O at 1.76, O at 1.79, O at 1.85, O at 1.90 Å", "the_host_cells_atoms_by_number_of_bonds_in_r2scan": {"O": {"2": 16, "3": 46, "4": 10}, "Ti": {"4": 2, "5": 7, "6": 22, "7": 5}}, "structure_before_relaxing_made_from_the_r2scan_host": {"lattice_angstrom": [[10.589, 0.21, 0.247], [0.209, 10.843, 0.093], [0.248, 0.098, 10.787]], "positions_angstrom": {"O1": [4.36, 4.48, 0.69], "O2": [4.4, 3.55, 3.91], "O3": [6.6, 5.68, 9.8], "O4": [8.26, 1.69, 6.59], "O5": [0.23, 1.23, 9.55], "O6": [7.53, 3.65, 0.26], "O7": [5.27, 7.75, 9.95], "O8": [6.3, 8.4, 4.4], "O9": [2.71, 1.0, 9.96], "O10": [9.65, 1.86, 1.42], "O11": [5.15, 6.38, 3.42], "O12": [9.17, 4.1, 5.79], "O13": [9.73, 1.47, 4.36], "O14": [2.16, 7.64, 7.29], "O15": [6.7, 1.44, 4.33], "O16": [5.92, 8.26, 1.43], "O17": [1.65, 4.91, 0.65], "O18": [1.21, 3.0, 5.16], "O19": [9.97, 8.36, 7.82], "O20": [5.02, 11.01, 8.32], "O21": [1.53, 2.36, 2.55], "O22": [9.52, 4.67, 0.93], "O23": [6.15, 6.33, 6.13], "O24": [5.36, 10.74, 5.59], "O25": [3.48, 8.51, 4.7], "O26": [8.58, 3.46, 3.26], "O27": [1.55, 10.95, 1.4], "O28": [8.72, 2.81, 9.04], "O29": [8.7, 8.13, 2.75], "O30": [2.65, 4.91, 3.05], "O31": [4.94, 8.17, 7.07], "O32": [1.84, 6.01, 9.26], "O33": [10.25, 10.26, 3.14], "O34": [4.23, 5.68, 8.46], "O35": [10.91, 2.48, 7.53], "O36": [5.1, 2.55, 6.89], "O37": [10.17, 9.68, 0.49], "O38": [9.34, 7.13, 9.93], "O39": [0.26, 6.91, 0.8], "O40": [6.67, 3.71, 5.25], "O41": [6.74, 1.2, 0.63], "O42": [2.88, 9.31, 10.65], "O43": [2.73, 1.71, 7.47], "O44": [11.11, 8.79, 5.41], "O45": [5.82, 2.89, 9.52], "O46": [7.45, 5.16, 7.65], "O47": [3.3, 1.69, 4.91], "O48": [8.9, 10.67, 8.82], "O49": [8.42, 9.99, 5.31], "O50": [7.3, 6.3, 1.31], "O51": [4.2, 1.84, 1.37], "O52": [4.95, 10.31, 0.23], "O53": [2.67, 10.22, 6.71], "O54": [0.58, 3.67, 9.79], "O55": [10.02, 5.3, 8.28], "O56": [1.89, 4.13, 7.5], "O57": [6.98, 10.3, 2.7], "O58": [10.8, 6.26, 3.55], "O59": [3.26, 3.32, 9.47], "O60": [7.68, 5.84, 3.73], "O61": [0.97, 5.72, 5.89], "O62": [1.43, 8.18, 2.59], "O63": [10.82, 11.07, 6.74], "O64": [1.62, 10.93, 4.31], "O65": [6.15, 3.85, 2.23], "O66": [8.93, 6.74, 6.02], "O67": [0.88, 9.55, 8.85], "O68": [3.35, 6.85, 1.35], "O69": [7.35, 7.69, 8.48], "O70": [3.64, 5.91, 5.79], "O71": [7.95, 9.17, 10.67], "O72": [3.68, 9.83, 2.31], "Ti73": [6.67, 10.25, 0.93], "Ti74": [4.72, 7.19, 5.14], "Ti75": [4.5, 4.93, 2.55], "Ti76": [3.33, 4.97, 10.17], "Ti77": [9.33, 1.34, 7.91], "Ti78": [0.19, 1.1, 2.45], "Ti79": [3.29, 0.39, 0.86], "Ti80": [7.06, 7.41, 10.6], "Ti81": [7.59, 5.26, 5.56], "Ti82": [10.26, 8.7, 2.05], "Ti83": [9.67, 3.01, 10.75], "Ti84": [5.87, 6.61, 8.03], "Ti85": [2.47, 3.14, 3.86], "Ti86": [4.48, 9.92, 6.96], "Ti87": [1.69, 1.22, 5.97], "Ti88": [2.62, 5.83, 7.33], "Ti89": [1.63, 6.22, 1.99], "Ti90": [8.24, 2.57, 4.84], "Ti91": [4.11, 8.37, 0.59], "Ti92": [1.15, 9.03, 7.07], "Ti93": [7.24, 4.03, 9.18], "Ti94": [2.43, 9.41, 3.56], "Ti95": [5.74, 2.72, 0.76], "Ti96": [8.95, 6.79, 8.0], "Ti97": [1.48, 10.5, 10.35], "Ti98": [6.82, 10.24, 4.49], "Ti99": [10.8, 4.31, 6.84], "Ti100": [9.6, 9.2, 9.55], "Ti101": [10.9, 5.87, 10.48], "Ti102": [1.59, 2.42, 8.87], "Ti103": [5.2, 2.29, 5.07], "Ti104": [4.44, 1.93, 8.4], "Ti105": [7.01, 7.44, 2.92], "Ti106": [10.11, 10.49, 5.02], "Ti107": [7.96, 4.62, 2.05], "Nb108": [10.54, 7.0, 5.12]}}, "gap_in_hse06_ev": 4.23, "gap_in_r2scan_ev": 2.96, "levels": [{"charges": "+1/0", "above_valence_edge_in_hse06_ev": 3.7, "below_conduction_edge_in_hse06_ev": 0.54, "above_valence_edge_in_r2scan_ev": 2.89}, {"charges": "0/−1", "above_valence_edge_in_hse06_ev": 3.23, "below_conduction_edge_in_hse06_ev": 1.0, "above_valence_edge_in_r2scan_ev": 2.9, "notes_on_hse06": ["Here a carrier lies mainly on the film's atoms beyond the defect's first neighbours at charge −1, in a trap that the film has anyway or that the defect made."]}, {"charges": "+1/−1", "above_valence_edge_in_hse06_ev": 3.46, "below_conduction_edge_in_hse06_ev": 0.77, "above_valence_edge_in_r2scan_ev": 2.9, "notes_on_hse06": ["Here a carrier lies mainly on the film's atoms beyond the defect's first neighbours at charge −1, in a trap that the film has anyway or that the defect made."]}], "vertical_levels": [{"from_charge": "0", "to_charge": "+1", "above_valence_edge_in_hse06_ev": 2.55, "below_conduction_edge_in_hse06_ev": 1.69}], "states_in_hse06": [{"charge": "+1", "unpaired_electrons": 0, "lowest_of_the_charges_tried_at_fermi_levels": "below 3.46 eV", "formation_energy_in_r2scan_ev": -1.25, "correction_included_in_hse06_ev": 0.13, "bonds_of_the_added_Nb": "O at 1.80, O at 1.82, O at 1.91, O at 2.02, O at 2.33, O at 2.64 Å", "unpaired_electrons_tried_in_either_method": [0], "starts": {"HSE06": 2, "r²SCAN": 9}, "largest_force_ev_per_angstrom": 0.014, "relaxed_positions_of_atoms_that_moved_over_0.15_angstrom": {"O19": [9.86, 8.47, 7.78], "O29": [8.86, 8.02, 2.96], "O38": [9.53, 7.09, 9.83], "O54": [0.53, 3.76, 9.68], "O55": [10.04, 5.36, 7.99], "O56": [1.92, 4.24, 7.37], "O58": [10.7, 5.88, 3.41], "O61": [0.91, 5.82, 5.64], "O62": [1.17, 7.91, 2.96], "O68": [3.18, 6.99, 1.45], "O72": [3.46, 9.75, 2.3], "Ti94": [2.34, 9.34, 3.66], "Nb108": [10.47, 7.03, 4.81]}}, {"charge": "0", "unpaired_electrons": 1, "carriers": "on or beside the defect", "formation_energy_in_r2scan_ev": 1.64, "bonds_of_the_added_Nb": "O at 1.80, O at 2.00, O at 2.07, O at 2.08, O at 2.28, O at 2.45 Å", "atoms_with_most_spin": [{"atom": "Nb108", "spin": 0.71}], "other_minima": [{"uncorrected_energy_over_this_in_hse06_ev": -0.32, "unpaired_electrons": 1, "carriers": "some trapped elsewhere in the film"}], "unpaired_electrons_tried_in_either_method": [1], "starts": {"HSE06": 2, "r²SCAN": 9}, "largest_force_ev_per_angstrom": 0.035, "relaxed_positions_of_atoms_that_moved_over_0.15_angstrom": {"O19": [9.92, 8.51, 7.79], "O29": [8.95, 7.94, 3.11], "O38": [9.62, 7.18, 9.85], "O46": [7.18, 4.93, 7.6], "O55": [9.84, 5.27, 8.1], "O57": [7.2, 10.11, 2.7], "O58": [10.81, 5.86, 3.49], "O61": [0.87, 5.85, 5.88], "O62": [1.27, 7.98, 2.91], "O68": [3.25, 6.98, 1.45], "O72": [3.52, 9.76, 2.32], "Ti96": [9.04, 6.91, 7.94], "Ti99": [10.78, 4.45, 6.72], "Nb108": [10.33, 7.09, 4.72]}}, {"charge": "−1", "unpaired_electrons": 2, "carriers": "some trapped elsewhere in the film", "lowest_of_the_charges_tried_at_fermi_levels": "above 3.46 eV", "formation_energy_in_r2scan_ev": 4.55, "correction_included_in_hse06_ev": -0.07, "bonds_of_the_added_Nb": "O at 1.79, O at 1.83, O at 1.90, O at 2.02, O at 2.24, O at 2.68 Å", "atoms_with_most_spin": [{"atom": "Ti87", "spin": 0.86, "from_the_added_atom_angstrom": 5.8, "bonds": "O at 2.02, O at 2.05, O at 2.06, O at 2.12, O at 2.17, O at 2.18, O at 2.27 Å"}, {"atom": "Ti93", "spin": 0.82, "from_the_added_atom_angstrom": 6.2, "bonds": "O at 1.91, O at 1.94, O at 2.00, O at 2.02, O at 2.10 Å"}], "other_minima": [{"uncorrected_energy_over_this_in_hse06_ev": 0.34, "unpaired_electrons": 2}, {"uncorrected_energy_over_this_in_hse06_ev": 0.9, "unpaired_electrons": 0, "carriers": "on or beside the defect"}, {"uncorrected_energy_over_this_in_hse06_ev": 0.94, "unpaired_electrons": 0}], "unpaired_electrons_tried_in_either_method": [0, 2], "starts": {"HSE06": 5, "r²SCAN": 13}, "largest_force_ev_per_angstrom": 0.025, "relaxed_positions_of_atoms_that_moved_over_0.15_angstrom": {"O1": [4.28, 4.76, 0.69], "O5": [0.4, 1.34, 9.45], "O6": [7.6, 3.53, 0.32], "O7": [5.18, 7.77, 10.1], "O9": [2.84, 0.94, 10.26], "O10": [9.89, 1.97, 1.4], "O12": [9.22, 4.12, 5.61], "O14": [2.01, 7.59, 7.26], "O18": [1.33, 3.04, 4.93], "O19": [9.84, 8.48, 7.8], "O21": [1.93, 1.91, 2.43], "O24": [5.39, 10.54, 5.71], "O26": [8.48, 3.38, 3.18], "O27": [1.43, 10.71, 1.38], "O29": [8.83, 8.03, 2.88], "O30": [2.7, 4.75, 2.96], "O35": [10.91, 2.6, 7.38], "O38": [9.51, 7.01, 9.81], "O41": [6.85, 1.05, 0.66], "O42": [2.82, 9.19, 10.54], "O45": [5.78, 2.77, 9.67], "O46": [7.58, 5.3, 7.62], "O47": [3.5, 1.66, 4.91], "O48": [8.89, 10.8, 8.9], "O51": [4.36, 1.91, 1.52], "O52": [4.86, 10.33, 0.52], "O54": [0.47, 3.84, 9.61], "O55": [10.13, 5.4, 7.83], "O56": [1.94, 4.22, 7.32], "O58": [10.69, 5.88, 3.36], "O61": [0.97, 5.84, 5.54], "O62": [1.12, 7.9, 2.97], "O66": [8.94, 6.83, 5.85], "O68": [3.16, 7.05, 1.55], "O72": [3.45, 9.75, 2.38], "Ti79": [3.17, 0.58, 1.17], "Ti80": [6.9, 7.39, 10.61], "Ti85": [2.66, 2.96, 3.76], "Ti91": [3.98, 8.47, 0.71], "Ti94": [2.32, 9.27, 3.69], "Ti95": [5.89, 2.56, 0.73], "Ti99": [10.89, 4.34, 6.54], "Ti102": [1.55, 2.61, 8.66], "Nb108": [10.48, 7.04, 4.75]}}]}